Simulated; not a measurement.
{"material": "amorphous Ga₃₉Sn₃₉Zn₂₂ oxide", "nominal_atomic_percent": {"Ga": 15.09, "O": 61.32, "Sn": 15.09, "Zn": 8.51}, "how_its_cells_were_made": "The learned potential PET-MAD-S 1.6 cooled 6 melts of about 100 atoms (starting temperature 3300 to 3500 K) at 73 to 78 K/ps, with its pressure corrected to DFT's, to 45% of their starting temperature, and then to 300 K in a few ps. VASP, in r²SCAN+rVV10 without spin, then relaxed each glass's atoms and volume at 0 K. Springs kept the hot anions from pairing. So fast a quench leaves more disorder than a real glass has, and the composition may really crystallise or unmix.", "cell": "Number 3 of 6. One cell's values scatter about the glass's.", "atoms_in_the_cell": {"Ga": 16, "O": 63, "Sn": 15, "Zn": 9}, "structure": {"method": "A learned potential's quench, last relaxed in r²SCAN+rVV10 by our DFT code.", "cubic_cell_side_angstrom": 10.671, "positions_angstrom": {"Ga": [[2.36, 9.48, 7.54], [7.91, 10.42, 4.97], [4.25, 10.22, 10.06], [0.36, 9.71, 4.42], [4.11, 7.44, 9.56], [10.4, 5.29, 3.37], [6.74, 7.52, 4.49], [8.84, 7.94, 6.55], [8.67, 8.04, 2.03], [2.69, 3.87, 3.13], [1.01, 6.99, 8.79], [9.73, 5.18, 8.18], [0.98, 1.63, 8.96], [10.03, 0.14, 7.18], [6.23, 1.6, 1.24], [3.5, 2.93, 0.11]], "O": [[5.28, 3.1, 0.72], [9.88, 1.87, 8.35], [5.17, 8.66, 10.56], [6.79, 2.12, 2.9], [3.73, 1.2, 4.04], [3.22, 5.33, 6.52], [9.84, 7.11, 7.97], [1.23, 10.19, 2.73], [10.13, 9.19, 6.11], [1.65, 3.25, 10.04], [9.05, 4.22, 6.8], [9.19, 9.86, 3.67], [5.39, 10.57, 8.45], [4.45, 2.22, 6.35], [2.86, 5.85, 4.03], [0.96, 4.43, 2.23], [1.66, 7.53, 1.47], [1.05, 0.01, 8.01], [2.5, 2.22, 1.77], [10.07, 1.83, 2.63], [7.81, 0.93, 0.63], [7.27, 4.86, 1.55], [7.02, 2.98, 5.5], [8.34, 6.75, 5.24], [2.6, 6.18, 9.52], [8.85, 0.98, 5.97], [7.27, 8.92, 5.89], [1.96, 2.51, 7.51], [9.57, 6.41, 2.18], [1.72, 3.1, 4.57], [8.12, 7.38, 0.26], [7.53, 7.78, 8.2], [6.12, 0.2, 4.75], [10.59, 5.69, 10.05], [3.71, 1.35, 9.7], [4.98, 7.36, 7.92], [4.46, 3.82, 3.96], [9.57, 9.34, 1.04], [6.97, 2.29, 8.59], [8.08, 5.12, 9.19], [4.66, 6.85, 2.11], [3.11, 9.0, 9.1], [0.39, 8.47, 9.78], [1.64, 8.19, 4.47], [0.07, 5.84, 5.01], [4.01, 9.27, 3.12], [1.76, 7.77, 7.23], [4.99, 0.29, 1.33], [0.89, 5.29, 7.64], [5.36, 5.96, 10.14], [3.24, 10.34, 6.21], [9.18, 3.98, 3.93], [6.21, 5.22, 6.65], [4.26, 3.73, 8.95], [0.75, 0.7, 5.29], [8.82, 10.13, 8.57], [7.08, 8.35, 2.86], [6.42, 5.61, 4.05], [2.77, 10.05, 0.66], [3.32, 4.61, 1.31], [9.41, 3.52, 0.7], [0.48, 0.88, 0.04], [4.92, 7.58, 5.02]], "Sn": [[1.69, 6.5, 5.73], [0.5, 2.61, 1.13], [2.95, 7.59, 2.97], [5.08, 1.9, 8.25], [9.03, 8.43, 9.51], [3.17, 0.33, 2.35], [7.86, 4.78, 5.3], [2.54, 1.59, 5.74], [6.42, 6.05, 8.45], [8.83, 5.43, 0.41], [5.55, 2.12, 4.52], [0.92, 9.46, 0.78], [4.72, 5.51, 5.18], [2.54, 4.34, 8.21], [5.32, 5.12, 1.29]], "Zn": [[8.42, 1.23, 9.54], [1.65, 5.7, 0.64], [8.29, 3.2, 2.36], [9.02, 0.33, 2.03], [4.6, 9.63, 5.02], [10.52, 2.3, 4.46], [8.19, 2.47, 7.1], [6.08, 9.03, 7.63], [5.52, 8.7, 1.73]]}}, "density": {"method": "The volume that VASP's r²SCAN+rVV10 gave after the learned potential's quench.", "known_error": "It was 4% from the measured density (root mean square) in 45 oxide glasses and dense films.", "g_per_cm3": 6.14}, "thermal_conductivity": {"method": "Calculated by the harmonic theory of Allen and Feldman, in r²SCAN+rVV10 without spin, by our plane-wave PAW DFT code. That relaxed the cell's atoms again at its volume, to 0.003 eV/Å, and found its force constants by perturbation theory, at 500 eV and Γ. They were interpolated to 4×4×4 wavevectors, with the long-ranged forces of the Born charges. A mode's diffusivity sums its couplings to the others by the heat flux, and we gave that sum's delta function a Gaussian's standard deviation of 1 meV, which is four spacings of the lower half of the modes. The modes have Bose–Einstein statistics, and the structure is frozen at every temperature. Anharmonicity, the long free paths of sound waves, any electrons' heat and a film's interfaces are left out.", "known_error": "It usually reads low, and it failed its check on films. For about 55 bulk oxide glasses at room temperature, it gave a median 0.8 of the measured value, and 0.65 to 1.1 for eight in ten. About a quarter of those were measured as diffusivities, which we multiplied by our own heat capacities. For 19 oxide and nitride films the median was 0.8 too, but that range was 0.5 to 1.6, and it predicted the changes between one laboratory's films no better than assuming none. In–Zn and In–Ga–Zn oxides read 0.45 to 0.75, and no oxide of Hf or Zr could be checked. Other temperatures are nearly unchecked, and the cold values can be much lower still, as Si₃N₄'s was at 100 K.", "at_300_k_w_per_m_k": 0.846, "along_x_y_and_z_at_300_k_w_per_m_k": [0.875, 0.808, 0.855], "by_temperature_w_per_m_k": {"100 K": 0.45, "150 K": 0.608, "200 K": 0.717, "250 K": 0.793, "300 K": 0.846, "400 K": 0.912, "500 K": 0.948, "600 K": 0.969}}, "dielectric_response": {"method": "Perturbation theory in r²SCAN+rVV10 by our DFT code, on a shifted 2×2×2 mesh, with the ions' part from the harmonic modes at Γ. One soft mode can dominate that part in a cell.", "known_error": "These weren't themselves checked against measurements. In 356 oxide cells both constants were a median 2% above those of a method in VASP, whose static constant erred by about 25% against measured oxides. That one was 1.6 to 1.8 times too high for five of nine films with much La or Zr, and only 0.4 to 0.6 of the four highest measured constants, those of Nb₂O₅, SrTa₂O₆, LaLuO₃ and a bismuth borate.", "electronic_dielectric_constant": 4.1, "static_dielectric_constant": 14.0, "mean_born_charges_e": {"Ga": 3.06, "O": -2.06, "Sn": 4.05, "Zn": 2.24}}, "run_times": ["r²SCAN+rVV10 relaxation, perturbation theory with a field and Allen–Feldman sums in our DFT code (103 atoms): 769 s on 16 vCPUs (AMD EPYC)."]}